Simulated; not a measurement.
{"material": "amorphous Mg₀.₆Sr₀.₄O₀.₆₁N₀.₂₆ on GaN", "family": "amorphous insulators on GaN and silicon carbide", "design": {"channel": "GaN", "host": "Mg", "guest": "Sr", "share": 0.4, "nitrogen": 0.3}, "what": "one periodic stack of amorphous Mg₀.₆Sr₀.₄O₀.₆₁N₀.₂₆ and GaN(0001), with two interfaces", "formula": "Ga120Mg41Sr27H18N140O47", "method": "Quenched from the melt with the learned potential PET-MAD, and partly relaxed in r²SCAN with the channel's inner planes held. The barriers use this stack's line-up, HSE06 edges for the channel, and dielectric-dependent PBE0 edges for the vibrating glass. The channel is two mirrored halves, whose backs are capped with hydrogen and face each other across a gap.", "check_against_measurements": {"summary": "Barriers for holes were compared with 18 photoemission values from three groups, mostly of simple oxides on GaN. A change of insulator within one group's values was 0.63 eV off, against 1.03 eV for predicting no change, but among the metal oxides alone it was hardly better than predicting no change. Barriers for electrons failed the same check (1.6 eV off, no better than no change), and oxynitrides, the interface's own dipole and the other properties are unchecked.", "properties": {"barrier for holes": {"bar": "missed, with an error in a change of 0.63 eV, where 0.5 was allowed and predicting no change gives 1.03", "least_change_taken_as_resolved": "0.65 eV"}}, "failed": {"barrier for electrons": "an error in a change of 1.63 eV, against a bar of 0.50 and 1.60 for predicting no change"}}, "known_limit": "Against 12 measured cases on GaN and SiC, ten of this method's conduction edges were within about 0.8 eV, as often high as low. MgO's was about 3 eV too low, and that of an oxide of Al and Ti 1.5 eV too high. So a change in the barrier for electrons between insulators was no better than predicting none.", "caveats": ["By our own rule, a cell is partly crystallised if its cations' strongest Bragg peak is over half a perfect crystal's. Glassy ones have 0.15 to 0.4 of it, and some lie between.", "The hybrid's gaps of these glasses can miss those of real films by about 2 eV either way. Silica's is 9.9 eV against a measured 8.9 (Afanas'ev and Stesmans, 2000), and MgO's barriers on GaN are 2.3 eV for holes and 0.1 for electrons, against a measured 1.2 and 2.8 (Supardan and colleagues, 2019)."], "why_null": "On GaN, this method put the conduction edge about 3 eV too low for MgO, and 1.5 eV too high for an oxide of Al and Ti, so it gives no barrier for electrons for insulators like those.", "against_photoemission": "This very pair wasn't compared. In the check's MgO on GaN, the insulator's conduction edge over the channel's valence edge is 2.91 eV below one group's measured value, and the barrier for holes is 1.12 eV above one group's measured value. Nitrogen moves the valence edge, and this design may miss by another amount.", "quench_ps": 13.8, "partly_crystallised": false, "strongest_bragg_peak_of_the_cations": 0.188, "barriers_ev": {"electrons": null, "holes": -1.107}, "r2scan_gap_at_one_k_point_ev": 0.811, "largest_force_left_ev_angstrom": 0.218, "structure_from_learned_potential": {"lattice_angstrom": [[9.567, 5.524, 0.0], [-9.567, 5.524, 0.0], [0.0, 0.0, 52.31]], "sites_fractional": [["Ga", 0.9914, 0.4899, 0.5349], ["Ga", 0.1769, 0.8287, 0.5376], ["Ga", 0.001, 0.0023, 0.5379], ["Ga", 0.1697, 0.336, 0.5358], ["Ga", 0.3211, 0.6862, 0.5396], ["Ga", 0.3269, 0.1537, 0.5387], ["Ga", 0.4946, 0.4951, 0.5384], ["Ga", 0.6618, 0.8208, 0.542], ["Ga", 0.5198, 0.0103, 0.5393], ["Ga", 0.664, 0.3344, 0.5283], ["Ga", 0.84, 0.6696, 0.5402], ["Ga", 0.8311, 0.1587, 0.5233], ["N", 0.154, 0.6557, 0.5222], ["N", 0.3432, 0.9975, 0.5245], ["N", 0.167, 0.1671, 0.5242], ["N", 0.3341, 0.5107, 0.5266], ["N", 0.5027, 0.8343, 0.5265], ["N", 0.4922, 0.3276, 0.5246], ["N", 0.666, 0.66, 0.526], ["N", 0.8274, 0.9889, 0.5242], ["N", 0.6692, 0.1704, 0.5212], ["N", 0.8306, 0.5013, 0.5231], ["N", 0.0081, 0.8376, 0.526], ["N", 0.9998, 0.3278, 0.5224], ["Ga", 0.1669, 0.6668, 0.4861], ["Ga", 0.3343, 0.9994, 0.4877], ["Ga", 0.1666, 0.1661, 0.4872], ["Ga", 0.3345, 0.5036, 0.4881], ["Ga", 0.5006, 0.833, 0.4885], ["Ga", 0.4954, 0.3327, 0.4864], ["Ga", 0.6669, 0.6655, 0.4884], ["Ga", 0.8325, 0.9917, 0.486], ["Ga", 0.6625, 0.165, 0.4839], ["Ga", 0.8353, 0.5034, 0.4859], ["Ga", 0.0019, 0.8333, 0.4881], ["Ga", 0.0045, 0.3372, 0.485], ["N", 0.0, 0.5, 0.4745], ["N", 0.1667, 0.8333, 0.4745], ["N", 0.0, 0.0, 0.4745], ["N", 0.1667, 0.3333, 0.4745], ["N", 0.3333, 0.6667, 0.4745], ["N", 0.3333, 0.1667, 0.4745], ["N", 0.5, 0.5, 0.4745], ["N", 0.6667, 0.8333, 0.4745], ["N", 0.5, 0.0, 0.4745], ["N", 0.6667, 0.3333, 0.4745], ["N", 0.8333, 0.6667, 0.4745], ["N", 0.8333, 0.1667, 0.4745], ["Ga", 0.0, 0.5, 0.4371], ["Ga", 0.1667, 0.8333, 0.4371], ["Ga", 0.0, 0.0, 0.4371], ["Ga", 0.1667, 0.3333, 0.4371], ["Ga", 0.3333, 0.6667, 0.4371], ["Ga", 0.3333, 0.1667, 0.4371], ["Ga", 0.5, 0.5, 0.4371], ["Ga", 0.6667, 0.8333, 0.4371], ["Ga", 0.5, 0.0, 0.4371], ["Ga", 0.6667, 0.3333, 0.4371], ["Ga", 0.8333, 0.6667, 0.4371], ["Ga", 0.8333, 0.1667, 0.4371], ["N", 0.1667, 0.6667, 0.4248], ["N", 0.3333, 1.0, 0.4248], ["N", 0.1667, 0.1667, 0.4248], ["N", 0.3333, 0.5, 0.4248], ["N", 0.5, 0.8333, 0.4248], ["N", 0.5, 0.3333, 0.4248], ["N", 0.6667, 0.6667, 0.4248], ["N", 0.8333, 1.0, 0.4248], ["N", 0.6667, 0.1667, 0.4248], ["N", 0.8333, 0.5, 0.4248], ["N", 0.0, 0.8333, 0.4248], ["N", 1.0, 0.3333, 0.4248], ["Ga", 0.1667, 0.6667, 0.3874], ["Ga", 0.3333, 1.0, 0.3874], ["Ga", 0.1667, 0.1667, 0.3874], ["Ga", 0.3333, 0.5, 0.3874], ["Ga", 0.5, 0.8333, 0.3874], ["Ga", 0.5, 0.3333, 0.3874], ["Ga", 0.6667, 0.6667, 0.3874], ["Ga", 0.8333, 1.0, 0.3874], ["Ga", 0.6667, 0.1667, 0.3874], ["Ga", 0.8333, 0.5, 0.3874], ["Ga", 0.0, 0.8333, 0.3874], ["Ga", 1.0, 0.3333, 0.3874], ["N", 0.0, 0.5, 0.3752], ["N", 0.1667, 0.8333, 0.3752], ["N", 0.0, 0.0, 0.3752], ["N", 0.1667, 0.3333, 0.3752], ["N", 0.3333, 0.6667, 0.3752], ["N", 0.3333, 0.1667, 0.3752], ["N", 0.5, 0.5, 0.3752], ["N", 0.6667, 0.8333, 0.3752], ["N", 0.5, 0.0, 0.3752], ["N", 0.6667, 0.3333, 0.3752], ["N", 0.8333, 0.6667, 0.3752], ["N", 0.8333, 0.1667, 0.3752], ["Ga", 0.0, 0.5, 0.3378], ["Ga", 0.1667, 0.8333, 0.3378], ["Ga", 0.0, 0.0, 0.3378], ["Ga", 0.1667, 0.3333, 0.3378], ["Ga", 0.3333, 0.6667, 0.3378], ["Ga", 0.3333, 0.1667, 0.3378], ["Ga", 0.5, 0.5, 0.3378], ["Ga", 0.6667, 0.8333, 0.3378], ["Ga", 0.5, 0.0, 0.3378], ["Ga", 0.6667, 0.3333, 0.3378], ["Ga", 0.8333, 0.6667, 0.3378], ["Ga", 0.8333, 0.1667, 0.3378], ["N", 0.1667, 0.6667, 0.3255], ["N", 0.3333, 1.0, 0.3255], ["N", 0.1667, 0.1667, 0.3255], ["N", 0.3333, 0.5, 0.3255], ["N", 0.5, 0.8333, 0.3255], ["N", 0.5, 0.3333, 0.3255], ["N", 0.6667, 0.6667, 0.3255], ["N", 0.8333, 1.0, 0.3255], ["N", 0.6667, 0.1667, 0.3255], ["N", 0.8333, 0.5, 0.3255], ["N", 0.0, 0.8333, 0.3255], ["N", 1.0, 0.3333, 0.3255], ["H", 0.3333, 1.0, 0.306], ["H", 0.1667, 0.1667, 0.306], ["H", 0.3333, 0.5, 0.306], ["H", 0.5, 0.8333, 0.306], ["H", 0.6667, 0.6667, 0.306], ["H", 0.6667, 0.1667, 0.306], ["H", 0.8333, 0.5, 0.306], ["H", 0.0, 0.8333, 0.306], ["H", 1.0, 0.3333, 0.306], ["Ga", 0.9916, 0.4834, 0.9968], ["Ga", 0.1617, 0.8274, 0.0086], ["Ga", 0.9999, 0.0033, 0.0001], ["Ga", 0.173, 0.3351, 1.0], ["Ga", 0.3245, 0.6661, 0.9958], ["Ga", 0.3282, 0.1634, 0.9973], ["Ga", 0.5006, 0.5019, 0.0067], ["Ga", 0.672, 0.8302, 0.9964], ["Ga", 0.5027, 0.0068, 0.9995], ["Ga", 0.666, 0.3435, 0.9992], ["Ga", 0.8495, 0.669, 0.9953], ["Ga", 0.8378, 0.1753, 0.0077], ["N", 0.1588, 0.6573, 0.012], ["N", 0.3327, 0.9996, 0.0119], ["N", 0.1682, 0.1664, 0.0123], ["N", 0.3352, 0.5075, 0.0124], ["N", 0.5003, 0.8344, 0.0099], ["N", 0.4921, 0.3283, 0.0124], ["N", 0.6749, 0.6664, 0.011], ["N", 0.8306, 0.0006, 0.0123], ["N", 0.6667, 0.174, 0.012], ["N", 0.8363, 0.5013, 0.0119], ["N", 0.9989, 0.8376, 0.0132], ["N", 0.0093, 0.3342, 0.0146], ["Ga", 0.1658, 0.662, 0.0498], ["Ga", 0.3353, 0.0024, 0.0502], ["Ga", 0.1672, 0.1668, 0.0493], ["Ga", 0.332, 0.5013, 0.05], ["Ga", 0.5, 0.8324, 0.0478], ["Ga", 0.4989, 0.331, 0.0501], ["Ga", 0.6704, 0.6689, 0.0493], ["Ga", 0.8326, 0.998, 0.0501], ["Ga", 0.665, 0.1678, 0.0503], ["Ga", 0.8347, 0.5012, 0.0487], ["Ga", 0.997, 0.8332, 0.0505], ["Ga", 0.0031, 0.3358, 0.0511], ["N", 0.0, 0.5, 0.0619], ["N", 0.1667, 0.8333, 0.0619], ["N", 0.0, 0.0, 0.0619], ["N", 0.1667, 0.3333, 0.0619], ["N", 0.3333, 0.6667, 0.0619], ["N", 0.3333, 0.1667, 0.0619], ["N", 0.5, 0.5, 0.0619], ["N", 0.6667, 0.8333, 0.0619], ["N", 0.5, 0.0, 0.0619], ["N", 0.6667, 0.3333, 0.0619], ["N", 0.8333, 0.6667, 0.0619], ["N", 0.8333, 0.1667, 0.0619], ["Ga", 0.0, 0.5, 0.0993], ["Ga", 0.1667, 0.8333, 0.0993], ["Ga", 0.0, 0.0, 0.0993], ["Ga", 0.1667, 0.3333, 0.0993], ["Ga", 0.3333, 0.6667, 0.0993], ["Ga", 0.3333, 0.1667, 0.0993], ["Ga", 0.5, 0.5, 0.0993], ["Ga", 0.6667, 0.8333, 0.0993], ["Ga", 0.5, 0.0, 0.0993], ["Ga", 0.6667, 0.3333, 0.0993], ["Ga", 0.8333, 0.6667, 0.0993], ["Ga", 0.8333, 0.1667, 0.0993], ["N", 0.1667, 0.6667, 0.1115], ["N", 0.3333, 1.0, 0.1115], ["N", 0.1667, 0.1667, 0.1115], ["N", 0.3333, 0.5, 0.1115], ["N", 0.5, 0.8333, 0.1115], ["N", 0.5, 0.3333, 0.1115], ["N", 0.6667, 0.6667, 0.1115], ["N", 0.8333, 1.0, 0.1115], ["N", 0.6667, 0.1667, 0.1115], ["N", 0.8333, 0.5, 0.1115], ["N", 0.0, 0.8333, 0.1115], ["N", 1.0, 0.3333, 0.1115], ["Ga", 0.1667, 0.6667, 0.1489], ["Ga", 0.3333, 1.0, 0.1489], ["Ga", 0.1667, 0.1667, 0.1489], ["Ga", 0.3333, 0.5, 0.1489], ["Ga", 0.5, 0.8333, 0.1489], ["Ga", 0.5, 0.3333, 0.1489], ["Ga", 0.6667, 0.6667, 0.1489], ["Ga", 0.8333, 1.0, 0.1489], ["Ga", 0.6667, 0.1667, 0.1489], ["Ga", 0.8333, 0.5, 0.1489], ["Ga", 0.0, 0.8333, 0.1489], ["Ga", 1.0, 0.3333, 0.1489], ["N", 0.0, 0.5, 0.1612], ["N", 0.1667, 0.8333, 0.1612], ["N", 0.0, 0.0, 0.1612], ["N", 0.1667, 0.3333, 0.1612], ["N", 0.3333, 0.6667, 0.1612], ["N", 0.3333, 0.1667, 0.1612], ["N", 0.5, 0.5, 0.1612], ["N", 0.6667, 0.8333, 0.1612], ["N", 0.5, 0.0, 0.1612], ["N", 0.6667, 0.3333, 0.1612], ["N", 0.8333, 0.6667, 0.1612], ["N", 0.8333, 0.1667, 0.1612], ["Ga", 0.0, 0.5, 0.1986], ["Ga", 0.1667, 0.8333, 0.1986], ["Ga", 0.0, 0.0, 0.1986], ["Ga", 0.1667, 0.3333, 0.1986], ["Ga", 0.3333, 0.6667, 0.1986], ["Ga", 0.3333, 0.1667, 0.1986], ["Ga", 0.5, 0.5, 0.1986], ["Ga", 0.6667, 0.8333, 0.1986], ["Ga", 0.5, 0.0, 0.1986], ["Ga", 0.6667, 0.3333, 0.1986], ["Ga", 0.8333, 0.6667, 0.1986], ["Ga", 0.8333, 0.1667, 0.1986], ["N", 0.1667, 0.6667, 0.2108], ["N", 0.3333, 1.0, 0.2108], ["N", 0.1667, 0.1667, 0.2108], ["N", 0.3333, 0.5, 0.2108], ["N", 0.5, 0.8333, 0.2108], ["N", 0.5, 0.3333, 0.2108], ["N", 0.6667, 0.6667, 0.2108], ["N", 0.8333, 1.0, 0.2108], ["N", 0.6667, 0.1667, 0.2108], ["N", 0.8333, 0.5, 0.2108], ["N", 0.0, 0.8333, 0.2108], ["N", 1.0, 0.3333, 0.2108], ["H", 0.3333, 1.0, 0.2303], ["H", 0.1667, 0.1667, 0.2303], ["H", 0.3333, 0.5, 0.2303], ["H", 0.5, 0.8333, 0.2303], ["H", 0.6667, 0.6667, 0.2303], ["H", 0.6667, 0.1667, 0.2303], ["H", 0.8333, 0.5, 0.2303], ["H", 0.0, 0.8333, 0.2303], ["H", 1.0, 0.3333, 0.2303], ["O", 0.7599, 0.194, 0.9137], ["Mg", 0.2348, 0.3235, 0.9036], ["Sr", 0.5873, 0.7076, 0.6414], ["N", 0.6751, 0.831, 0.9603], ["N", 0.6679, 0.801, 0.5781], ["O", 0.3054, 0.1323, 0.9622], ["O", 0.0756, 0.9217, 0.8103], ["O", 0.6954, 0.7607, 0.8167], ["Sr", 0.9171, 0.3099, 0.6937], ["O", 0.8947, 0.8584, 0.6297], ["Sr", 0.9843, 0.0145, 0.8835], ["Sr", 0.7279, 0.5096, 0.7035], ["Mg", 0.684, 0.8716, 0.7065], ["N", 0.2148, 0.6304, 0.7103], ["Sr", 0.5721, 0.159, 0.7244], ["O", 0.1042, 0.6396, 0.8308], ["O", 0.7802, 0.0487, 0.683], ["Mg", 0.3216, 0.7407, 0.6292], ["O", 0.5742, 0.9675, 0.8083], ["Mg", 0.2522, 0.4783, 0.794], ["Mg", 0.3265, 0.0597, 0.8773], ["O", 0.4789, 0.459, 0.5747], ["N", 0.8289, 0.067, 0.8538], ["Mg", 0.3646, 0.9842, 0.5807], ["O", 0.7598, 0.4767, 0.9169], ["Sr", 0.1902, 0.5353, 0.8631], ["N", 0.3098, 0.6815, 0.9597], ["Mg", 0.9999, 0.2585, 0.7831], ["Mg", 0.6562, 0.0036, 0.7702], ["Mg", 0.8697, 0.7501, 0.8161], ["Sr", 0.8994, 0.2148, 0.5786], ["Mg", 0.8584, 0.8445, 0.9469], ["Mg", 0.6545, 0.6161, 0.5869], ["O", 0.3304, 0.5425, 0.8276], ["O", 0.2432, 0.8363, 0.7681], ["Mg", 0.7403, 0.34, 0.892], ["Sr", 0.6878, 0.3959, 0.7708], ["Sr", 0.6317, 0.5621, 0.9383], ["O", 0.4624, 0.7674, 0.8747], ["O", 0.8131, 0.3744, 0.7289], ["Sr", 0.7615, 0.4196, 0.5964], ["Mg", 0.9709, 0.3206, 0.9049], ["O", 0.0723, 0.3451, 0.6562], ["N", 0.2506, 0.7739, 0.5691], ["O", 0.9845, 0.5808, 0.6181], ["Sr", 0.6898, 0.7212, 0.7608], ["O", 0.4607, 0.2684, 0.804], ["N", 0.5233, 0.232, 0.6245], ["Mg", 0.0933, 0.6255, 0.6783], ["O", 0.5223, 0.7809, 0.6823], ["Sr", 0.4097, 0.6556, 0.9141], ["N", 0.8902, 0.642, 0.7814], ["Mg", 0.1544, 0.1694, 0.9503], ["N", 0.5396, 0.2208, 0.8774], ["Sr", 0.2171, 0.8814, 0.9487], ["Mg", 0.7086, 0.1756, 0.8036], ["Mg", 0.8415, 0.483, 0.9506], ["O", 0.1543, 0.3321, 0.5709], ["Sr", 0.9232, 0.0922, 0.6443], ["Mg", 0.5548, 0.4006, 0.6432], ["Sr", 0.3451, 0.0312, 0.6518], ["O", 0.2102, 0.9317, 0.9064], ["O", 0.69, 0.6999, 0.7145], ["Mg", 0.312, 0.4592, 0.5923], ["O", 0.1707, 0.2716, 0.7909], ["Mg", 0.8854, 0.6665, 0.6357], ["O", 0.2617, 0.2879, 0.6149], ["Mg", 0.9087, 0.5373, 0.8486], ["N", 0.8877, 0.5034, 0.6697], ["O", 0.9551, 0.4513, 0.5687], ["N", 0.8982, 0.6904, 0.9605], ["N", 0.7967, 0.3627, 0.8211], ["O", 0.2362, 0.7769, 0.6582], ["Sr", 0.8364, 0.1187, 0.9485], ["O", 0.0731, 0.4595, 0.7794], ["Mg", 0.9548, 0.4191, 0.6388], ["O", 0.2065, 0.3472, 0.9658], ["O", 0.8285, 0.098, 0.7897], ["Sr", 0.6816, 0.7074, 0.866], ["Mg", 0.1596, 0.1669, 0.5851], ["Mg", 0.9786, 0.5307, 0.8016], ["Mg", 0.1126, 0.8217, 0.8389], ["Mg", 0.511, 0.5648, 0.8154], ["O", 0.6801, 0.5626, 0.6229], ["N", 0.9559, 0.401, 0.9639], ["O", 0.4451, 0.4582, 0.6636], ["O", 0.8271, 0.2371, 0.6197], ["Sr", 0.9614, 0.6982, 0.9008], ["N", 0.8582, 0.6682, 0.5757], ["Mg", 0.2653, 0.4085, 0.6437], ["Mg", 0.0423, 0.6452, 0.5836], ["O", 0.818, 0.8051, 0.9098], ["O", 0.1768, 0.4682, 0.9105], ["N", 0.2989, 0.1173, 0.5735], ["N", 0.5224, 0.9186, 0.6289], ["O", 0.9786, 0.0312, 0.5729], ["Sr", 0.39, 0.7855, 0.8318], ["Mg", 0.5625, 0.8869, 0.5914], ["Sr", 0.364, 0.3187, 0.7641], ["O", 0.6057, 0.1481, 0.7702], ["O", 0.5074, 0.0164, 0.9638], ["O", 0.6189, 0.8922, 0.7412], ["Mg", 0.5933, 0.9729, 0.6667], ["Mg", 0.3551, 0.8001, 0.689], ["Mg", 0.156, 0.4781, 0.9497], ["O", 0.3422, 0.5811, 0.6215], ["O", 0.3066, 0.9619, 0.8443], ["Mg", 0.074, 0.8202, 0.7803], ["Sr", 0.3883, 0.0255, 0.797], ["O", 0.6475, 0.3778, 0.9658], ["O", 0.466, 0.0109, 0.6875], ["Mg", 0.5935, 0.3289, 0.8349], ["O", 0.555, 0.4771, 0.8464], ["O", 0.4402, 0.4556, 0.9067], ["Mg", 0.7525, 0.9623, 0.8201], ["Mg", 0.4629, 0.3581, 0.8767], ["Sr", 0.2189, 0.172, 0.8265], ["O", 0.0506, 0.1863, 0.9189], ["Sr", 0.6166, 0.0244, 0.8787], ["Mg", 0.8757, 0.8554, 0.5913], ["Sr", 0.5295, 0.1999, 0.9348], ["O", 0.2498, 0.2093, 0.8746], ["Sr", 0.4335, 0.5524, 0.7033], ["Sr", 0.029, 0.5728, 0.7431], ["N", 0.936, 0.4164, 0.8749], ["Mg", 0.6172, 0.1226, 0.6152], ["Mg", 0.5036, 0.8423, 0.9605], ["Mg", 0.8697, 0.2656, 0.848], ["Sr", 0.3676, 0.7298, 0.751], ["N", 0.9142, 0.7251, 0.855], ["Mg", 0.4182, 0.2704, 0.5974], ["N", 0.4434, 0.5638, 0.7746], ["O", 0.9907, 0.0164, 0.9652], ["O", 0.527, 0.3511, 0.7311], ["N", 0.5768, 0.0601, 0.5742]]}, "structure_after_r2scan": {"lattice_angstrom": [[9.567, 5.524, 0.0], [-9.567, 5.524, 0.0], [0.0, 0.0, 52.31]], "sites_fractional": [["Ga", 0.992, 0.4918, 0.535], ["Ga", 0.1768, 0.8298, 0.5376], ["Ga", 0.0013, 0.0033, 0.538], ["Ga", 0.1707, 0.3377, 0.5361], ["Ga", 0.3212, 0.6884, 0.5398], ["Ga", 0.3275, 0.1548, 0.5389], ["Ga", 0.4953, 0.4958, 0.5387], ["Ga", 0.6617, 0.8212, 0.5419], ["Ga", 0.5193, 0.0104, 0.5397], ["Ga", 0.6648, 0.3349, 0.5289], ["Ga", 0.8399, 0.6706, 0.5403], ["Ga", 0.8313, 0.1592, 0.5244], ["N", 0.1544, 0.6566, 0.522], ["N", 0.3431, 0.9987, 0.5245], ["N", 0.1672, 0.1685, 0.5244], ["N", 0.3349, 0.5118, 0.5267], ["N", 0.5027, 0.8353, 0.5263], ["N", 0.4932, 0.3286, 0.5248], ["N", 0.666, 0.6605, 0.5258], ["N", 0.8281, 0.9896, 0.5242], ["N", 0.6695, 0.1706, 0.5215], ["N", 0.831, 0.5021, 0.5231], ["N", 0.0085, 0.839, 0.526], ["N", 0.0001, 0.3287, 0.5228], ["Ga", 0.1668, 0.6668, 0.4861], ["Ga", 0.3345, 0.9996, 0.4878], ["Ga", 0.1667, 0.1663, 0.4874], ["Ga", 0.3348, 0.5041, 0.4883], ["Ga", 0.5004, 0.8331, 0.4886], ["Ga", 0.4956, 0.3328, 0.4867], ["Ga", 0.6668, 0.6656, 0.4885], ["Ga", 0.8325, 0.9922, 0.4862], ["Ga", 0.6628, 0.165, 0.4843], ["Ga", 0.8351, 0.5035, 0.4861], ["Ga", 0.0021, 0.8337, 0.4882], ["Ga", 0.0042, 0.3368, 0.4854], ["N", 0.0, 0.5, 0.4745], ["N", 0.1667, 0.8333, 0.4745], ["N", 0.0, 0.0, 0.4745], ["N", 0.1667, 0.3333, 0.4745], ["N", 0.3333, 0.6667, 0.4745], ["N", 0.3333, 0.1667, 0.4745], ["N", 0.5, 0.5, 0.4745], ["N", 0.6667, 0.8333, 0.4745], ["N", 0.5, 0.0, 0.4745], ["N", 0.6667, 0.3333, 0.4745], ["N", 0.8333, 0.6667, 0.4745], ["N", 0.8333, 0.1667, 0.4745], ["Ga", 0.0, 0.5, 0.4371], ["Ga", 0.1667, 0.8333, 0.4371], ["Ga", 0.0, 0.0, 0.4371], ["Ga", 0.1667, 0.3333, 0.4371], ["Ga", 0.3333, 0.6667, 0.4371], ["Ga", 0.3333, 0.1667, 0.4371], ["Ga", 0.5, 0.5, 0.4371], ["Ga", 0.6667, 0.8333, 0.4371], ["Ga", 0.5, 0.0, 0.4371], ["Ga", 0.6667, 0.3333, 0.4371], ["Ga", 0.8333, 0.6667, 0.4371], ["Ga", 0.8333, 0.1667, 0.4371], ["N", 0.1667, 0.6667, 0.4248], ["N", 0.3333, 1.0, 0.4248], ["N", 0.1667, 0.1667, 0.4248], ["N", 0.3333, 0.5, 0.4248], ["N", 0.5, 0.8333, 0.4248], ["N", 0.5, 0.3333, 0.4248], ["N", 0.6667, 0.6667, 0.4248], ["N", 0.8333, 1.0, 0.4248], ["N", 0.6667, 0.1667, 0.4248], ["N", 0.8333, 0.5, 0.4248], ["N", 0.0, 0.8333, 0.4248], ["N", 1.0, 0.3333, 0.4248], ["Ga", 0.1667, 0.6667, 0.3874], ["Ga", 0.3333, 1.0, 0.3874], ["Ga", 0.1667, 0.1667, 0.3874], ["Ga", 0.3333, 0.5, 0.3874], ["Ga", 0.5, 0.8333, 0.3874], ["Ga", 0.5, 0.3333, 0.3874], ["Ga", 0.6667, 0.6667, 0.3874], ["Ga", 0.8333, 1.0, 0.3874], ["Ga", 0.6667, 0.1667, 0.3874], ["Ga", 0.8333, 0.5, 0.3874], ["Ga", 0.0, 0.8333, 0.3874], ["Ga", 1.0, 0.3333, 0.3874], ["N", 0.0, 0.5, 0.3752], ["N", 0.1667, 0.8333, 0.3752], ["N", 0.0, 0.0, 0.3752], ["N", 0.1667, 0.3333, 0.3752], ["N", 0.3333, 0.6667, 0.3752], ["N", 0.3333, 0.1667, 0.3752], ["N", 0.5, 0.5, 0.3752], ["N", 0.6667, 0.8333, 0.3752], ["N", 0.5, 0.0, 0.3752], ["N", 0.6667, 0.3333, 0.3752], ["N", 0.8333, 0.6667, 0.3752], ["N", 0.8333, 0.1667, 0.3752], ["Ga", 0.0, 0.5, 0.3378], ["Ga", 0.1667, 0.8333, 0.3378], ["Ga", 0.0, 0.0, 0.3378], ["Ga", 0.1667, 0.3333, 0.3378], ["Ga", 0.3333, 0.6667, 0.3378], ["Ga", 0.3333, 0.1667, 0.3378], ["Ga", 0.5, 0.5, 0.3378], ["Ga", 0.6667, 0.8333, 0.3378], ["Ga", 0.5, 0.0, 0.3378], ["Ga", 0.6667, 0.3333, 0.3378], ["Ga", 0.8333, 0.6667, 0.3378], ["Ga", 0.8333, 0.1667, 0.3378], ["N", 0.1667, 0.6667, 0.3255], ["N", 0.3333, 1.0, 0.3255], ["N", 0.1667, 0.1667, 0.3255], ["N", 0.3333, 0.5, 0.3255], ["N", 0.5, 0.8333, 0.3255], ["N", 0.5, 0.3333, 0.3255], ["N", 0.6667, 0.6667, 0.3255], ["N", 0.8333, 1.0, 0.3255], ["N", 0.6667, 0.1667, 0.3255], ["N", 0.8333, 0.5, 0.3255], ["N", 0.0, 0.8333, 0.3255], ["N", 1.0, 0.3333, 0.3255], ["H", 0.3333, 1.0, 0.306], ["H", 0.1667, 0.1667, 0.306], ["H", 0.3333, 0.5, 0.306], ["H", 0.5, 0.8333, 0.306], ["H", 0.6667, 0.6667, 0.306], ["H", 0.6667, 0.1667, 0.306], ["H", 0.8333, 0.5, 0.306], ["H", 0.0, 0.8333, 0.306], ["H", 1.0, 0.3333, 0.306], ["Ga", 0.991, 0.4839, 0.9986], ["Ga", 0.1628, 0.83, 0.0084], ["Ga", 0.9962, 0.0031, 0.9996], ["Ga", 0.173, 0.3342, 0.0005], ["Ga", 0.3195, 0.6617, 0.996], ["Ga", 0.3271, 0.1626, 0.9971], ["Ga", 0.5023, 0.5038, 0.0063], ["Ga", 0.672, 0.8318, 0.9959], ["Ga", 0.5065, 0.0075, 0.999], ["Ga", 0.6612, 0.3406, 0.9999], ["Ga", 0.8497, 0.6666, 0.9953], ["Ga", 0.8483, 0.2001, 0.9995], ["N", 0.157, 0.6587, 0.0122], ["N", 0.3351, 0.0003, 0.0117], ["N", 0.1666, 0.1641, 0.0122], ["N", 0.3361, 0.507, 0.0123], ["N", 0.498, 0.8322, 0.0097], ["N", 0.4893, 0.3287, 0.0127], ["N", 0.6767, 0.6681, 0.011], ["N", 0.8307, 0.0105, 0.0102], ["N", 0.6692, 0.1757, 0.0115], ["N", 0.8336, 0.4996, 0.0124], ["N", 0.9986, 0.8379, 0.0129], ["N", 0.0148, 0.3388, 0.0153], ["Ga", 0.1654, 0.662, 0.0499], ["Ga", 0.3363, 0.0028, 0.0499], ["Ga", 0.1666, 0.1662, 0.0491], ["Ga", 0.3317, 0.5009, 0.0498], ["Ga", 0.4998, 0.8324, 0.0477], ["Ga", 0.4985, 0.3311, 0.05], ["Ga", 0.6707, 0.6695, 0.0491], ["Ga", 0.8323, 0.0021, 0.0482], ["Ga", 0.6678, 0.168, 0.0491], ["Ga", 0.834, 0.5009, 0.049], ["Ga", 0.9966, 0.8336, 0.0502], ["Ga", 0.0013, 0.3335, 0.0509], ["N", 0.0, 0.5, 0.0619], ["N", 0.1667, 0.8333, 0.0619], ["N", 0.0, 0.0, 0.0619], ["N", 0.1667, 0.3333, 0.0619], ["N", 0.3333, 0.6667, 0.0619], ["N", 0.3333, 0.1667, 0.0619], ["N", 0.5, 0.5, 0.0619], ["N", 0.6667, 0.8333, 0.0619], ["N", 0.5, 0.0, 0.0619], ["N", 0.6667, 0.3333, 0.0619], ["N", 0.8333, 0.6667, 0.0619], ["N", 0.8333, 0.1667, 0.0619], ["Ga", 0.0, 0.5, 0.0993], ["Ga", 0.1667, 0.8333, 0.0993], ["Ga", 0.0, 0.0, 0.0993], ["Ga", 0.1667, 0.3333, 0.0993], ["Ga", 0.3333, 0.6667, 0.0993], ["Ga", 0.3333, 0.1667, 0.0993], ["Ga", 0.5, 0.5, 0.0993], ["Ga", 0.6667, 0.8333, 0.0993], ["Ga", 0.5, 0.0, 0.0993], ["Ga", 0.6667, 0.3333, 0.0993], ["Ga", 0.8333, 0.6667, 0.0993], ["Ga", 0.8333, 0.1667, 0.0993], ["N", 0.1667, 0.6667, 0.1115], ["N", 0.3333, 1.0, 0.1115], ["N", 0.1667, 0.1667, 0.1115], ["N", 0.3333, 0.5, 0.1115], ["N", 0.5, 0.8333, 0.1115], ["N", 0.5, 0.3333, 0.1115], ["N", 0.6667, 0.6667, 0.1115], ["N", 0.8333, 1.0, 0.1115], ["N", 0.6667, 0.1667, 0.1115], ["N", 0.8333, 0.5, 0.1115], ["N", 0.0, 0.8333, 0.1115], ["N", 1.0, 0.3333, 0.1115], ["Ga", 0.1667, 0.6667, 0.1489], ["Ga", 0.3333, 1.0, 0.1489], ["Ga", 0.1667, 0.1667, 0.1489], ["Ga", 0.3333, 0.5, 0.1489], ["Ga", 0.5, 0.8333, 0.1489], ["Ga", 0.5, 0.3333, 0.1489], ["Ga", 0.6667, 0.6667, 0.1489], ["Ga", 0.8333, 1.0, 0.1489], ["Ga", 0.6667, 0.1667, 0.1489], ["Ga", 0.8333, 0.5, 0.1489], ["Ga", 0.0, 0.8333, 0.1489], ["Ga", 1.0, 0.3333, 0.1489], ["N", 0.0, 0.5, 0.1612], ["N", 0.1667, 0.8333, 0.1612], ["N", 0.0, 0.0, 0.1612], ["N", 0.1667, 0.3333, 0.1612], ["N", 0.3333, 0.6667, 0.1612], ["N", 0.3333, 0.1667, 0.1612], ["N", 0.5, 0.5, 0.1612], ["N", 0.6667, 0.8333, 0.1612], ["N", 0.5, 0.0, 0.1612], ["N", 0.6667, 0.3333, 0.1612], ["N", 0.8333, 0.6667, 0.1612], ["N", 0.8333, 0.1667, 0.1612], ["Ga", 0.0, 0.5, 0.1986], ["Ga", 0.1667, 0.8333, 0.1986], ["Ga", 0.0, 0.0, 0.1986], ["Ga", 0.1667, 0.3333, 0.1986], ["Ga", 0.3333, 0.6667, 0.1986], ["Ga", 0.3333, 0.1667, 0.1986], ["Ga", 0.5, 0.5, 0.1986], ["Ga", 0.6667, 0.8333, 0.1986], ["Ga", 0.5, 0.0, 0.1986], ["Ga", 0.6667, 0.3333, 0.1986], ["Ga", 0.8333, 0.6667, 0.1986], ["Ga", 0.8333, 0.1667, 0.1986], ["N", 0.1667, 0.6667, 0.2108], ["N", 0.3333, 1.0, 0.2108], ["N", 0.1667, 0.1667, 0.2108], ["N", 0.3333, 0.5, 0.2108], ["N", 0.5, 0.8333, 0.2108], ["N", 0.5, 0.3333, 0.2108], ["N", 0.6667, 0.6667, 0.2108], ["N", 0.8333, 1.0, 0.2108], ["N", 0.6667, 0.1667, 0.2108], ["N", 0.8333, 0.5, 0.2108], ["N", 0.0, 0.8333, 0.2108], ["N", 1.0, 0.3333, 0.2108], ["H", 0.3333, 1.0, 0.2303], ["H", 0.1667, 0.1667, 0.2303], ["H", 0.3333, 0.5, 0.2303], ["H", 0.5, 0.8333, 0.2303], ["H", 0.6667, 0.6667, 0.2303], ["H", 0.6667, 0.1667, 0.2303], ["H", 0.8333, 0.5, 0.2303], ["H", 0.0, 0.8333, 0.2303], ["H", 1.0, 0.3333, 0.2303], ["O", 0.7488, 0.1745, 0.9096], ["Mg", 0.2235, 0.3136, 0.9035], ["Sr", 0.5933, 0.7105, 0.6438], ["N", 0.6632, 0.8121, 0.9597], ["N", 0.6681, 0.8022, 0.5777], ["O", 0.3012, 0.1265, 0.9622], ["O", 0.1134, 0.936, 0.8129], ["O", 0.7363, 0.8008, 0.8134], ["Sr", 0.9068, 0.3141, 0.6941], ["O", 0.8866, 0.8572, 0.6304], ["Sr", 0.9899, 0.9976, 0.8853], ["Sr", 0.7212, 0.5176, 0.7047], ["Mg", 0.6689, 0.8731, 0.7101], ["N", 0.1992, 0.638, 0.7118], ["Sr", 0.5582, 0.1664, 0.7269], ["O", 0.1105, 0.6399, 0.8293], ["O", 0.7749, 0.0499, 0.6852], ["Mg", 0.3355, 0.7477, 0.6323], ["O", 0.5842, 0.9931, 0.8164], ["Mg", 0.2234, 0.4501, 0.7928], ["Mg", 0.3193, 0.0617, 0.8779], ["O", 0.4811, 0.4602, 0.5749], ["N", 0.8897, 0.1031, 0.8493], ["Mg", 0.3646, 0.9851, 0.5811], ["O", 0.7461, 0.4523, 0.9183], ["Sr", 0.1921, 0.541, 0.8635], ["N", 0.2942, 0.6701, 0.9598], ["Mg", 0.9779, 0.246, 0.7757], ["Mg", 0.6056, 0.9957, 0.7738], ["Mg", 0.8974, 0.7749, 0.816], ["Sr", 0.9047, 0.2224, 0.5799], ["Mg", 0.8514, 0.8259, 0.9474], ["Mg", 0.6549, 0.6186, 0.5876], ["O", 0.266, 0.4509, 0.8289], ["O", 0.3006, 0.8452, 0.7817], ["Mg", 0.7315, 0.3269, 0.8912], ["Sr", 0.6867, 0.4153, 0.7759], ["Sr", 0.6218, 0.5493, 0.9378], ["O", 0.4563, 0.7448, 0.8702], ["O", 0.7946, 0.3699, 0.7288], ["Sr", 0.7608, 0.421, 0.5973], ["Mg", 0.9605, 0.3053, 0.9023], ["O", 0.069, 0.3452, 0.6569], ["N", 0.2494, 0.7764, 0.5685], ["O", 0.9823, 0.5828, 0.6181], ["Sr", 0.6804, 0.7387, 0.7667], ["O", 0.4739, 0.3154, 0.8063], ["N", 0.5193, 0.2295, 0.6259], ["Mg", 0.0884, 0.6379, 0.6794], ["O", 0.5147, 0.7796, 0.6843], ["Sr", 0.4074, 0.6481, 0.9125], ["N", 0.9169, 0.6552, 0.7816], ["Mg", 0.1469, 0.1618, 0.9503], ["N", 0.5352, 0.2228, 0.874], ["Sr", 0.1973, 0.8736, 0.9484], ["Mg", 0.7125, 0.1904, 0.8036], ["Mg", 0.8293, 0.464, 0.952], ["O", 0.1586, 0.3367, 0.5712], ["Sr", 0.9095, 0.0907, 0.6458], ["Mg", 0.5559, 0.4013, 0.6444], ["Sr", 0.3422, 0.0385, 0.6544], ["O", 0.1904, 0.9323, 0.9062], ["O", 0.6821, 0.7054, 0.7184], ["Mg", 0.316, 0.4627, 0.5932], ["O", 0.144, 0.2481, 0.7838], ["Mg", 0.8824, 0.6634, 0.6373], ["O", 0.2622, 0.2906, 0.6154], ["Mg", 0.9121, 0.5457, 0.8482], ["N", 0.8849, 0.5138, 0.6701], ["O", 0.9544, 0.4538, 0.5688], ["N", 0.9014, 0.6775, 0.9606], ["N", 0.7965, 0.3743, 0.8212], ["O", 0.2395, 0.7845, 0.6593], ["Sr", 0.8124, 0.0826, 0.9436], ["O", 0.0587, 0.4501, 0.777], ["Mg", 0.9573, 0.4265, 0.6397], ["O", 0.1976, 0.3384, 0.9661], ["O", 0.8036, 0.098, 0.7853], ["Sr", 0.6864, 0.7204, 0.8621], ["Mg", 0.161, 0.1694, 0.5855], ["Mg", 0.9792, 0.5264, 0.8017], ["Mg", 0.1273, 0.8213, 0.8425], ["Mg", 0.4536, 0.4804, 0.8177], ["O", 0.678, 0.5613, 0.6232], ["N", 0.9266, 0.3609, 0.968], ["O", 0.4469, 0.4615, 0.6645], ["O", 0.8269, 0.2437, 0.6205], ["Sr", 0.9451, 0.6752, 0.9011], ["N", 0.8585, 0.6707, 0.5757], ["Mg", 0.2651, 0.4101, 0.6447], ["Mg", 0.0425, 0.6485, 0.584], ["O", 0.8069, 0.7887, 0.9105], ["O", 0.1668, 0.4586, 0.9105], ["N", 0.301, 0.12, 0.5737], ["N", 0.5378, 0.9211, 0.6304], ["O", 0.9796, 0.0337, 0.5729], ["Sr", 0.3808, 0.7599, 0.8225], ["Mg", 0.5685, 0.8908, 0.5924], ["Sr", 0.3607, 0.3141, 0.7648], ["O", 0.5829, 0.1605, 0.7739], ["O", 0.5145, 0.0112, 0.9632], ["O", 0.5878, 0.8876, 0.7441], ["Mg", 0.5891, 0.9731, 0.6689], ["Mg", 0.3511, 0.8031, 0.6916], ["Mg", 0.1423, 0.4616, 0.9497], ["O", 0.3462, 0.5845, 0.6226], ["O", 0.3241, 0.9363, 0.8505], ["Mg", 0.1144, 0.8162, 0.786], ["Sr", 0.3883, 0.059, 0.8088], ["O", 0.6369, 0.3704, 0.9666], ["O", 0.4629, 0.0146, 0.6893], ["Mg", 0.6051, 0.3465, 0.8383], ["O", 0.5542, 0.4868, 0.8494], ["O", 0.4261, 0.4409, 0.9084], ["Mg", 0.7747, 0.9896, 0.8186], ["Mg", 0.4536, 0.3552, 0.8773], ["Sr", 0.1402, 0.1798, 0.8295], ["O", 0.0421, 0.1758, 0.9188], ["Sr", 0.5732, 0.008, 0.8674], ["Mg", 0.8754, 0.8575, 0.5918], ["Sr", 0.5274, 0.1925, 0.9349], ["O", 0.2437, 0.2014, 0.8747], ["Sr", 0.4352, 0.5463, 0.7055], ["Sr", 0.0037, 0.5653, 0.7429], ["N", 0.9326, 0.4259, 0.8755], ["Mg", 0.6167, 0.1235, 0.617], ["Mg", 0.492, 0.8279, 0.9607], ["Mg", 0.8811, 0.2812, 0.8478], ["Sr", 0.3464, 0.7086, 0.7524], ["N", 0.9242, 0.7341, 0.8552], ["Mg", 0.4176, 0.2704, 0.5987], ["N", 0.4265, 0.5607, 0.7792], ["O", 0.9866, 0.0009, 0.9644], ["O", 0.5051, 0.3575, 0.7281], ["N", 0.5763, 0.0607, 0.5746]]}, "definitions": "The barrier for holes is the channel's valence edge less the insulator's, and that for electrons is the insulator's conduction edge less the channel's. By our own rule, the glass's valence edge passes over one filled level for every 20 anions, which in oxides usually puts it 0.2 to 0.7 eV under the highest, and with nitrogen can put it further. Its conduction edge passes over up to as many empty levels that are spread over fewer than ten atoms.", "run_times": ["r²SCAN and HSE06 on the channel's crystal (4 atoms): 11 s on 16 vCPUs (Intel Xeon).", "melt, quench and vibrations of the glass with PET-MAD, 6 runs (121 atoms): 2,590 to 3,122 s each on 4 vCPUs (AMD EPYC).", "r²SCAN relaxation of the glass in the DFT code, 6 runs (121 atoms): 208 to 707 s each on 16 vCPUs (Intel Xeon).", "levels of the glass in the DFT code, once with HSE06 and twice with dielectric-dependent PBE0, 6 runs (121 atoms): 624 to 1,468 s each on 16 vCPUs (Intel Xeon).", "melt and quench of the insulator on the channel with PET-MAD, 10 runs (303 atoms): 765 to 2,216 s each on 16 vCPUs (AMD EPYC, Intel Xeon).", "r²SCAN relaxation of the stack in the DFT code, 10 runs (393 atoms): 577 to 1,870 s each on 16 vCPUs (Intel Xeon)."]}